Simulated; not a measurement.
{"series": "Knocking Mo, kicked with one shared ligand, off bare Mo(110), along the normal, after a modification (added S)", "what_changes": "the coverage, and with it the site", "about": "These values are gathered from the members' own records, and the series may have further members that aren't given here. A pair of members is compared in the methods that have both. The methods disagree on it if two put it in opposite orders, each by more than any stated margin, and it's otherwise too close to tell if one is within that margin. Signs are counted likewise. A percentage is null where the mean size is within the margin. Agreement between methods doesn't show that they're right.", "quantities": [{"quantity": "the least kick that takes it off, in eV", "methods_and_checks": ["Molecular dynamics in r²SCAN in VASP, on few k-points, with each threshold found to within 3%. Where surfaces are compared, each has one site, chosen for its few bonds to the host, and beside a foreign atom if any is. It needn't be the easiest site. A group's atoms all get the same velocity, and the threshold for a recoil of just one of them could be quite different. A sample was searched again in other functionals. Three thresholds in r²SCAN were checked against electron-beam damage. A threshold's largest part is the energy to free an atom, which was checked by 24 elements' cohesive energies, without zero-point or spin–orbit terms. In r²SCAN those are a mean of 0.36 eV (6%) off, and the differences between elements 0.51 eV (25%), of which 94% have the right sign. The three thresholds meet the marks that were set beforehand, but those differences miss theirs, of 20%, so a comparison between elemental solids is rough."], "members": [{"member": "1 in the cell, or 1.2 per nm²: MoS from atom 32, with 13 bonds to Mo", "note": "Mo leaves.", "r²SCAN": 10.6}, {"member": "4 in the cell, or 4.8 per nm²: MoS from atom 48, with 13 bonds to Mo and S", "note": "It probably has to squeeze past another atom.", "r²SCAN": 10.9}, {"member": "6 in the cell, or 7.2 per nm²: MoS from atom 36, with 14 bonds to Mo and S", "r²SCAN": 11.1}]}, {"quantity": "the frozen removal energy, in eV", "methods_and_checks": ["In VASP, on few k-points. The energy to take the kicked atoms far away with every atom frozen, theirs and the slab's, as single points on the r²SCAN structure. The slab and the free atoms are each neutral, and each the lowest that a few starting spins led to. The other methods start from r²SCAN's electronic states, and only rVV10 has long-range dispersion. Nothing relaxes, so it's more than a desorption energy. It can't be measured."], "members": [{"member": "1 in the cell, or 1.2 per nm²: MoS from atom 32, with 13 bonds to Mo", "r²SCAN": 11.34, "r²SCAN+rVV10": 11.89, "PBEsol": 12.96, "RPBE": 10.4}, {"member": "4 in the cell, or 4.8 per nm²: MoS from atom 48, with 13 bonds to Mo and S", "r²SCAN": 10.19, "r²SCAN+rVV10": 10.78, "PBEsol": 11.73, "RPBE": 9.2}, {"member": "6 in the cell, or 7.2 per nm²: MoS from atom 36, with 14 bonds to Mo and S", "r²SCAN": 10.22, "r²SCAN+rVV10": 10.83, "PBEsol": 11.78, "RPBE": 9.18}], "agreement": {"margin": 0.1, "all methods": {"on_each_member's_sign": {"agree": 3, "disagree": 0}, "on_each_pair's_order": {"agree": 2, "disagree": 0, "too_close_to_tell": 1}}, "r²SCAN+rVV10 against r²SCAN": {"on_each_member's_sign": {"agree": 3, "disagree": 0}, "on_each_pair's_order": {"agree": 2, "disagree": 0, "too_close_to_tell": 1}, "mean_difference": 0.583, "mean_absolute_difference_as_percent_of_the_mean_size": 5.5, "mean_absolute_difference_in_changes_between_members_as_percent_of_their_mean_size": 5.2}, "PBEsol against r²SCAN": {"on_each_member's_sign": {"agree": 3, "disagree": 0}, "on_each_pair's_order": {"agree": 2, "disagree": 0, "too_close_to_tell": 1}, "mean_difference": 1.57, "mean_absolute_difference_as_percent_of_the_mean_size": 14.9, "mean_absolute_difference_in_changes_between_members_as_percent_of_their_mean_size": 7.0}, "RPBE against r²SCAN": {"on_each_member's_sign": {"agree": 3, "disagree": 0}, "on_each_pair's_order": {"agree": 2, "disagree": 0, "too_close_to_tell": 1}, "mean_difference": -0.99, "mean_absolute_difference_as_percent_of_the_mean_size": 9.4, "mean_absolute_difference_in_changes_between_members_as_percent_of_their_mean_size": 8.7}}}]}